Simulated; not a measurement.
{"formula": "Ba3ZnP3", "space_group": "Cmce", "property": "magnetic ground state among collinear orders", "method": {"name": "r²SCAN+rVV10", "program": "dft", "known_error": "On metals with no moment on V to Ni or in an f shell in our tests, it told rightly whether a magnet has a net moment or is an antiferromagnet in 4 of 7, gave moments to 7 of 18 that have no magnetic order, and made weak magnets' moments several times too large. Its competing phases and elements may have used any of our builds. Put on one zero, their energies agreed within 0.13 meV per atom in nine of ten, but about one magnetic run in fifty ended in another state."}, "notes": ["The moments are spins alone, and a site's is that within a sphere whose radius is about 0.4 of its atom's shortest bond.", "A label such as P1 counts that element's sites, in the structure's order."], "caution": "Some of these results are doubtful; see the notes after them.", "values": {"magnetic_order": "ferromagnetic", "kind_of_order_is_decided_in_this_method": false, "net_moment_μB_per_formula_unit": 0.58, "magnetisation_T": 0.032, "site_moments_μB": {"P1": 0.06, "P2": 0.11}, "spin_polarisation_at_fermi_level_percent": -29, "list_of_orders": [{"order": "parallel spins", "energy_meV_per_magnetic_atom": 0}, {"order": "no moments", "energy_meV_per_magnetic_atom": 1.3}]}, "structure": {"cell": {"a": 19.409, "b": 6.644, "c": 13.077}, "sites": [["Ba", "8f", 0, 0.1856, 0.1491], ["Ba", "16g", 0.1729, 0.1965, 0.8699], ["Zn", "8d", 0.4182, 0, 0], ["P", "8f", 0, 0.204, 0.4016], ["P", "16g", 0.1577, 0.1926, 0.6147]], "relaxed_in": "r²SCAN+rVV10", "starting_structure": "a calculated one from the Alexandria database"}, "ground_state": {"method": "r²SCAN+rVV10", "program": "dft", "energy_above_hull_meV_per_atom": 93}, "notes_on_the_results": {"notes": ["By their coarse meshes of k-points, the list's energies can be several meV off.", "The polarisation is averaged over about 0.1 eV, and is negative since it favours the minority spin.", "The magnetic order is undecided, since the lowest states are too close to rank with confidence. One of them has no moments, and the values are for another. DFT often gives a metal weak moments that the real one lacks, so this one's may not be real.", "This is the lowest state found from eight collinear starts. The list's distances and energies, per P, are from rougher runs with fewer k-points, on the structure relaxed from parallel spins. With the full k-points, and relaxed only where that promised a gain, the best other state lies 1.7 meV per P higher.", "The ground state's Fermi level lies about 0.3 eV below a gap of about 0.8 eV, with 4 holes between them for every 28 atoms. It isn't a half-metal: the majority spin has a gap of 1.00 eV, but the Fermi level lies 0.19 eV below it."]}}